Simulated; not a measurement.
{"formula": "CrTiS3", "space_group": "R-3", "property": "orbital make-up of the electronic states", "method": {"name": "r²SCAN, with Löwdin's projections of the states", "program": "our DFT code", "known_error": "In our tests on 61 crystals, our DFT code and VASP agreed within 0.05 eV on a centre and 1 point on a share nine times in ten, but another choice of orbitals often changes a share by 10 to 60% of itself, and typically moves a centre by 0.1 eV, or by 0.3 for an early metal's d and 0.7 for a metal's p."}, "notes": ["Our DFT code projects the states on free atoms' orbitals, made orthogonal by Löwdin's method, and our own script averages over energy, so counts and shares are approximate.", "A shell's centre is the mean energy of the middle 80% of its filled states, over all its element's atoms, and its marks are the means around their 10% and 90% points. Its count includes its share of the bonds, so a formally empty shell has one too.", "Energies are from the Fermi level, and states are counted down to −17 eV. A shell may have gaps between its marks, so its centre is a mean and needn't be a level. Weight in a distant band can pull a mark far out, and the centre too.", "Densities of states are of both spins, and are converged to about 5%, except beside narrow peaks and in dips. Those at the Fermi level are averaged over about 0.1 eV, so beside a steep edge they take in its tail.", "The rest of the states lies in shells that aren't named, such as most elements' outer s, or in no orbital, as between the atoms. Most metals' empty p shells aren't projected on, so their neighbours' counts and shares take in part of that weight.", "The remaining notes are on the crystal's structure and ground state.", "Without a U, r²SCAN can turn an insulating sulfide or selenide with moments into a metal, as r²SCAN did GaV₄S₈ in our tests, though most such metals had no gap in HSE06 either.", "r²SCAN can give a metal moments that are too large, or that the real one lacks, and can choose the wrong order."], "caution": "The crystal's structure or ground state is in some doubt; see the notes after the results.", "structure": {"cell": {"a": 6.037, "c": 16.821}, "sites": [["Cr", "6c", 0, 0, 0.1583], ["Ti", "6c", 0, 0, 0.3417], ["S", "18f", 0.0042, 0.3197, 0.7513]], "relaxed_in": "r²SCAN", "starting_structure": "a calculated one from the Alexandria database"}, "values": {"filled_shells": {"Cr 3d": {"electrons_per_atom": 4.7, "centre_eV": -3.0, "lower_mark_eV": -6.2, "upper_mark_eV": -1.3}, "Ti 3d": {"electrons_per_atom": 2.7, "centre_eV": -3.12, "lower_mark_eV": null, "upper_mark_eV": -0.3}, "S 3p": {"electrons_per_atom": 4.7, "centre_eV": -3.95, "lower_mark_eV": -5.9, "upper_mark_eV": -1.9}}, "states_at_the_fermi_level_per_eV_per_atom": 0.23, "mean_states_per_eV_per_atom_in_ranges_from_the_fermi_level": {"−1.5 to 0 eV": 0.26, "−0.3 to 0 eV": 0.25, "0 to 0.3 eV": 0.33, "0 to 1.5 eV": 0.73}, "shares_at_the_fermi_level_percent": {"Ti 3d": 63, "S 3p": 18, "Cr 3d": 15, "the rest": 5}, "states_at_the_fermi_level_per_eV_per_atom_of_its_element": {"Cr 3d": 0.17, "Ti 3d": 0.71, "S 3p": 0.067}}, "ground_state": {"method": "r²SCAN", "program": "our DFT code", "energy_above_hull_meV_per_atom": 36, "magnetic_order": "ferromagnetic"}, "notes_on_the_results": {"notes": ["Part of Ti 3d lies far down, among the s bands, which pull its lower mark down to −8.0 eV, so that isn't given as a value.", "Within 1.5 eV of the Fermi level the density of states, per eV and atom and averaged over about 0.1 eV, is highest (1.13) at the upper end of that range. Within 1.5 eV of the Fermi level it is lowest (0.037) at −0.85 eV.", "The remaining notes are on the crystal's structure and ground state.", "The Ti ions lie on a symmetry axis and, by a rough count from the net moment, may have their d level partly filled, and no run started from a Jahn–Teller distortion that alternates from ion to ion. So r²SCAN could have missed a gap that needs such a distortion, or an order of the orbitals or charges."]}, "run_times": {"this_property": ["Our DFT code, r²SCAN single point with density of states (10 atoms, 7×7×7 k-mesh, 13×13×13 k-mesh for the density of states, spin-polarised): 75 s on 16 vCPUs (Intel Xeon)."]}}